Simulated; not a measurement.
{"formula": "SrIn2As2", "space_group": "P6_3/mmc", "property": "dielectric response", "method": {"name": "r²SCAN perturbation theory for the field, and r²SCAN+rVV10 finite displacements for the vibrations, at 0 K", "program": "dft", "known_error": "In our tests against measurements, in r²SCAN, electronic permittivities were typically 5% off (81 crystals)."}, "caution": "The crystal's structure or ground state is in some doubt; see the notes after the results.", "structure": {"cell": {"a": 4.229, "c": 18.13}, "sites": [["Sr", "2a", 0, 0, 0], ["In", "4f", "1/3", "2/3", 0.1733], ["As", "4f", "1/3", "2/3", 0.6087]], "relaxed_in": "r²SCAN+rVV10", "starting_structure": "a calculated one from the Materials Project"}, "values": {"static_permittivity": null, "electronic_permittivity": null, "ionic_permittivity": null, "refractive_index": null, "principal_refractive_indices": null, "birefringence": null, "reflectance_below_the_gap": null, "electronic_polarisability_Å3_per_formula_unit": null, "static_permittivity_tensor": null, "electronic_permittivity_tensor": null, "born_charges_e": null, "infrared_active_frequencies_cm-1": null, "permittivity_that_each_adds": null, "other_optical_frequencies_cm-1": null, "highest_polar_longitudinal_frequency_cm-1": null}, "ground_state": {"method": "r²SCAN+rVV10", "program": "dft", "energy_above_hull_meV_per_atom": 0, "magnetic_order": "none"}, "notes_on_the_results": {"notes": ["The numbers that follow are only as calculated, and are too unsure to count as results. In r²SCAN+rVV10 the gap is only 0.10 eV, just under our limit of 0.1 eV, below which the response to a field may not be converged.", "Electronic permittivity ε∞, with the ions held: 11.18 in the plane of a and b and 16.18 along c, with a mean of 12.85. Well below the gap and above the vibrations, the mean gives a refractive index of 3.584, and the birefringence is 0.678, with the higher index for a field along c. The least direct gap is only 0.10 eV in r²SCAN+rVV10, whose gaps are usually too narrow, so the electronic permittivity and the figures that grow with it may be too large. In our tests r²SCAN's ε∞ was 7% above measurement in GaAs, but 29% in Cu₂O, whose band edge has d states.", "Born charges in e, as means over directions: Sr +2.72 (principal values +2.15, +2.15 and +3.87), In +1.98 (principal values +1.34, +2.30 and +2.30), As −3.34.", "Static permittivity, with the ions free and the cell held: 16.0 in the plane of a and b and 23.8 along c, with a mean of 18.6. Of the 5.79 that the ions add to the mean permittivity, 3.12 comes from the vibration at 182 cm⁻¹ (kinetic energy 68% As and 26% In), 1.44 from that at 142 cm⁻¹ (81% Sr and 11% As) and 1.12 from that at 159 cm⁻¹ (57% As and 43% In). The lowest vibration that adds 0.1 or more is at 99 cm⁻¹ (75% Sr and 25% In), and adds 0.11. The polar vibrations' mean frequency, weighted by what each adds and taken over inverse squares, is 162 cm⁻¹.", "Optical vibrations at Γ, without the longitudinal shift, run from 32 to 212 cm⁻¹, and number 27. The lowest optical vibration's kinetic energy is 50% In, 29% As and 21% Sr, and the highest one's 66% In and 33% As. With the field that a long polar wave brings, the highest frequency in any direction is 217 cm⁻¹, and that vibration's kinetic energy is 68% As and 24% In.", "The remaining notes are on the crystal's structure and ground state.", "Learned potentials relaxed some other structures of this formula and put them higher, and DFT didn't calculate them, so one may still be lower.", "In r²SCAN+rVV10, a gap as narrow as this crystal's is often half the real one, or less."]}, "run_times": {"this_property": ["r²SCAN+rVV10 finite-difference Γ-point phonons with their ground state (10 atoms, 162 k-points): 35 s on 16 vCPUs (AMD EPYC).", "r²SCAN DFPT permittivity and Born charges with their ground state (10 atoms, 162 k-points, 243-point k-mesh for the density and further k-points of its own for the field's response): 65 s on 16 vCPUs (AMD EPYC).", "Together these used 27 vCPU-minutes."]}}